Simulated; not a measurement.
{"formula": "BiMg2SbO6", "space_group": "R3", "property": "spin–orbit splittings at the band edges", "method": {"name": "r²SCAN with spin–orbit coupling", "program": "dft", "known_error": "In our tests on 11 semiconductors with no atom heavier than tellurium, r²SCAN's split-off energies were typically 5% under the measured ones (in Carrier and Wei, arXiv:cond-mat/0403409), while its gaps are usually too narrow, and its spin splittings have had only one test against measurement (Sakano et al., arXiv:1205.3005)."}, "notes": ["The bands, and so the gap, were made self-consistent with spin–orbit coupling, with no atom moved.", "Coordinates of k are in the reciprocal axes of the conventional cell.", "The remaining notes are on the crystal's structure and ground state.", "With spin–orbit coupling a gap in r²SCAN is usually too narrow, so it needn't be nearer the real one than the gap without."], "structure": {"cell": {"a": 5.369, "c": 14.557}, "sites": [["Bi", "3a", 0, 0, 0], ["Mg", "3a", 0, 0, 0.2142], ["Mg", "3a", 0, 0, 0.7261], ["Sb", "3a", 0, 0, 0.5196], ["O", "9b", 0.0004, 0.344, 0.7901], ["O", "9b", 0.0754, 0.7097, 0.2788]], "relaxed_in": "r²SCAN", "starting_structure": "a calculated one from the Alexandria database"}, "values": {"r²SCAN_gap_without_the_coupling_eV": 2.93, "r²SCAN_gap_with_the_coupling_eV": 2.68, "valence_top_at": "near k = (0, 0.27, 1.43)", "conduction_bottom_at": "near k = (0, 0.02, 1.48)", "valence_spin_splitting_meV": 4, "conduction_spin_splitting_meV": 17, "conduction_spin_splitting_coefficient_α_eV_Å": 0.3}, "ground_state": {"method": "r²SCAN", "program": "dft", "energy_above_hull_meV_per_atom": 48, "magnetic_order": "none"}, "notes_on_the_results": {"notes": ["Without the coupling, neither edge is a threefold level that lies clear of the other bands, so no split-off energy is given.", "Spins at the valence edge: the band's two branches lie 4.3 meV apart. The edge is a valley away from the k-points at which time reversal makes them meet, so it has no linear coefficient.", "Spins at the conduction edge: the band's two branches lie 17 meV apart. The edge lies 0.030 Å⁻¹ from the zone-boundary point k = (0, 0, 1.5), where time reversal makes them meet, and 3.4 meV lower than the band there. Near that point they part by 2αk, with a linear coefficient α of 0.30 eV Å across [0 0 1] and 0.07 along it. The spins circle round the point at right angles to k, in Rashba's pattern. Their component along any one axis makes up at most 49% of their squared length, with each direction of k weighted by its splitting squared. Rashba's pattern makes up 97% of the spins' squared length, with the same weights.", "The remaining notes are on the crystal's structure and ground state.", "Without spin–orbit coupling, a wide gap in r²SCAN of an oxide of Bi is typically within about 10% of the measured edge of absorption."]}, "run_times": {"this_property": ["r²SCAN+SOC single point with band energies (10 atoms, 98 k-points, with a search for the band edges over many further k-points): 17 s on 16 vCPUs (AMD EPYC)."]}}